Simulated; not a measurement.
{"series": "Responses to fields and strains: Hf0.5Zr0.5O2 with n Be on cation sites and n anion vacancies, in a cell of 32 formula units, stress-free", "what_changes": "the number n", "about": "These values are gathered from the members' own records, and the series may have further members that aren't given here. A pair of members is compared in the methods that have both. The methods disagree on it if two put it in opposite orders, each by more than any stated margin, and it's otherwise too close to tell if one is within that margin. Signs are counted likewise. A percentage is null where the mean size is within the margin. Agreement between methods doesn't show that they're right.", "quantities": [{"quantity": "the polar phase's mean static permittivity", "methods_and_checks": ["DFT, for one domain at 0 K, from structures that the learned potential PET-MAD proposed. Each functional has its own relaxations. Against measurements, the static permittivity of stress-free cells in r²SCAN+rVV10 had errors of −31 to +145% (8 values) in HfO2 and its alloys and −11 to +27% (6 values) in ZrO2 and its alloys."], "members": [{"member": "n = 0 (Hf16Zr16O64)", "r²SCAN+rVV10": 22.9, "r²SCAN": 23.6, "PBEsol": 24.2, "LDA": 22.7, "HSE06": 22.7}, {"member": "n = 1 (Zr16Hf15BeO63)", "r²SCAN+rVV10": 22.6, "r²SCAN": 23.3, "PBEsol": 23.9, "LDA": 22.5, "HSE06": 22.4}, {"member": "n = 2 (Hf15Zr15Be2O62)", "r²SCAN+rVV10": 23.3, "r²SCAN": 23.9, "PBEsol": 24.5, "LDA": 23.4, "HSE06": 22.9}, {"member": "n = 3 (Zr15Hf14Be3O61)", "r²SCAN+rVV10": 21.5, "r²SCAN": 23.0, "PBEsol": 22.6, "LDA": 21.2, "HSE06": 21.8}], "agreement": {"margin": 0.2, "all methods": {"on_each_member's_sign": {"agree": 4, "disagree": 0}, "on_each_pair's_order": {"agree": 4, "disagree": 0, "too_close_to_tell": 2}}, "r²SCAN against r²SCAN+rVV10": {"on_each_member's_sign": {"agree": 4, "disagree": 0}, "on_each_pair's_order": {"agree": 6, "disagree": 0}, "mean_difference": 0.875, "mean_absolute_difference_as_percent_of_the_mean_size": 3.9, "mean_absolute_difference_in_changes_between_members_as_percent_of_their_mean_size": 47.4}, "PBEsol against r²SCAN+rVV10": {"on_each_member's_sign": {"agree": 4, "disagree": 0}, "on_each_pair's_order": {"agree": 6, "disagree": 0}, "mean_difference": 1.22, "mean_absolute_difference_as_percent_of_the_mean_size": 5.4, "mean_absolute_difference_in_changes_between_members_as_percent_of_their_mean_size": 12.3}, "LDA against r²SCAN+rVV10": {"on_each_member's_sign": {"agree": 4, "disagree": 0}, "on_each_pair's_order": {"agree": 5, "disagree": 0, "too_close_to_tell": 1}, "mean_difference": -0.125, "mean_absolute_difference_as_percent_of_the_mean_size": 0.8, "mean_absolute_difference_in_changes_between_members_as_percent_of_their_mean_size": 22.8}, "HSE06 against r²SCAN+rVV10": {"on_each_member's_sign": {"agree": 4, "disagree": 0}, "on_each_pair's_order": {"agree": 5, "disagree": 0, "too_close_to_tell": 1}, "mean_difference": -0.125, "mean_absolute_difference_as_percent_of_the_mean_size": 1.2, "mean_absolute_difference_in_changes_between_members_as_percent_of_their_mean_size": 36.8}}}, {"quantity": "the polar phase's e33, in C/m²", "methods_and_checks": ["DFT, for one domain at 0 K, from structures that the learned potential PET-MAD proposed. Each functional has its own relaxations. Signs are for an axis along the polarisation, as counted from the fluorite structure. This quantity wasn't checked against measurements in HfO2 or ZrO2."], "members": [{"member": "n = 0 (Hf16Zr16O64)", "r²SCAN": -1.37, "PBEsol": -1.44, "LDA": -1.61, "HSE06": -1.35}, {"member": "n = 1 (Zr16Hf15BeO63)", "r²SCAN+rVV10": -1.37, "r²SCAN": -1.21, "PBEsol": -1.31, "HSE06": -1.15}, {"member": "n = 2 (Hf15Zr15Be2O62)", "r²SCAN": -0.58, "PBEsol": -0.58, "LDA": -0.58, "HSE06": -0.56}, {"member": "n = 3 (Zr15Hf14Be3O61)", "r²SCAN": -0.8, "PBEsol": -0.66, "LDA": -0.81, "HSE06": -0.65}]}, {"quantity": "the polar phase's d33 with its plane clamped, in pm/V", "methods_and_checks": ["DFT, for one domain at 0 K, from structures that the learned potential PET-MAD proposed. Each functional has its own relaxations. Signs are for an axis along the polarisation, as counted from the fluorite structure. This quantity wasn't checked against measurements in HfO2 or ZrO2."], "members": [{"member": "n = 0 (Hf16Zr16O64)", "r²SCAN+rVV10": -3.88, "r²SCAN": -3.48, "PBEsol": -3.82, "LDA": -4.16, "HSE06": -3.32}, {"member": "n = 1 (Zr16Hf15BeO63)", "r²SCAN+rVV10": -3.67, "r²SCAN": -3.22, "PBEsol": -3.66, "LDA": -4.13, "HSE06": -2.99}, {"member": "n = 2 (Hf15Zr15Be2O62)", "r²SCAN": -1.51, "PBEsol": -1.56, "LDA": -1.48, "HSE06": -1.45}, {"member": "n = 3 (Zr15Hf14Be3O61)", "r²SCAN": -2.35, "PBEsol": -1.98, "LDA": -2.34, "HSE06": -1.86}]}, {"quantity": "the tetragonal phase's mean static permittivity", "methods_and_checks": ["DFT, for one domain at 0 K, from structures that the learned potential PET-MAD proposed. Each functional has its own relaxations. Against measurements, the static permittivity of stress-free cells in r²SCAN+rVV10 had errors of −31 to +145% (8 values) in HfO2 and its alloys and −11 to +27% (6 values) in ZrO2 and its alloys."], "members": [{"member": "n = 0 (Hf16Zr16O64)", "r²SCAN+rVV10": 60.2, "r²SCAN": 77.3, "PBEsol": 63.4, "LDA": 46.2, "HSE06": 62.9}, {"member": "n = 1 (Zr16Hf15BeO63)", "note": "In r²SCAN+rVV10, r²SCAN, PBEsol and HSE06 the tetragonal cell has distorted with the cell's own period, and only 59 to 66% of the Hf and Zr that could have eight bonds keep them. That can halve its permittivity. The other methods are in a less distorted form. In r²SCAN+rVV10 the tetragonal cell would deform if it were wholly free, so its permittivity is only that of a held cell. The other methods weren't tested for that.", "PBEsol": 41.5, "LDA": 41.7, "HSE06": 41.9}, {"member": "n = 2 (Hf15Zr15Be2O62)", "note": "In r²SCAN and HSE06 the tetragonal cell has distorted with the cell's own period, and only 40% of the Hf and Zr that could have eight bonds keep them. That can halve its permittivity. The other methods are in a less distorted form.", "r²SCAN+rVV10": 36.9, "r²SCAN": 24.9, "PBEsol": 39.3, "LDA": 36.0, "HSE06": 23.5}, {"member": "n = 3 (Zr15Hf14Be3O61)", "note": "In every method the tetragonal cell has distorted with the cell's own period, and only 72 to 77% of the Hf and Zr that could have eight bonds keep them. That can halve its permittivity.", "r²SCAN+rVV10": 30.7, "r²SCAN": 32.9, "PBEsol": 33.2, "LDA": 30.1, "HSE06": 32.0}]}, {"quantity": "the monoclinic phase's mean static permittivity", "methods_and_checks": ["DFT, for one domain at 0 K, from structures that the learned potential PET-MAD proposed. Each functional has its own relaxations. Against measurements, the static permittivity of stress-free cells in r²SCAN+rVV10 had errors of −31 to +145% (8 values) in HfO2 and its alloys and −11 to +27% (6 values) in ZrO2 and its alloys."], "members": [{"member": "n = 0 (Hf16Zr16O64)", "r²SCAN+rVV10": 18.5, "r²SCAN": 18.8, "PBEsol": 19.4, "LDA": 18.5, "HSE06": 18.1}, {"member": "n = 1 (Zr16Hf15BeO63)", "r²SCAN+rVV10": 18.1, "r²SCAN": 18.5, "PBEsol": 19.0, "LDA": 18.1, "HSE06": 17.8}, {"member": "n = 2 (Hf15Zr15Be2O62)", "r²SCAN+rVV10": 17.0, "r²SCAN": 17.4, "PBEsol": 17.9, "LDA": 17.0, "HSE06": 16.8}, {"member": "n = 3 (Zr15Hf14Be3O61)", "r²SCAN+rVV10": 17.0, "r²SCAN": 17.4, "PBEsol": 17.9, "LDA": 16.9, "HSE06": 16.8}], "agreement": {"margin": 0.2, "all methods": {"on_each_member's_sign": {"agree": 4, "disagree": 0}, "on_each_pair's_order": {"agree": 5, "disagree": 0, "too_close_to_tell": 1}}, "r²SCAN against r²SCAN+rVV10": {"on_each_member's_sign": {"agree": 4, "disagree": 0}, "on_each_pair's_order": {"agree": 5, "disagree": 0, "too_close_to_tell": 1}, "mean_difference": 0.375, "mean_absolute_difference_as_percent_of_the_mean_size": 2.1, "mean_absolute_difference_in_changes_between_members_as_percent_of_their_mean_size": 5.4}, "PBEsol against r²SCAN+rVV10": {"on_each_member's_sign": {"agree": 4, "disagree": 0}, "on_each_pair's_order": {"agree": 5, "disagree": 0, "too_close_to_tell": 1}, "mean_difference": 0.9, "mean_absolute_difference_as_percent_of_the_mean_size": 5.1, "mean_absolute_difference_in_changes_between_members_as_percent_of_their_mean_size": 0.0}, "LDA against r²SCAN+rVV10": {"on_each_member's_sign": {"agree": 4, "disagree": 0}, "on_each_pair's_order": {"agree": 5, "disagree": 0, "too_close_to_tell": 1}, "mean_difference": -0.025, "mean_absolute_difference_as_percent_of_the_mean_size": 0.1, "mean_absolute_difference_in_changes_between_members_as_percent_of_their_mean_size": 5.4}, "HSE06 against r²SCAN+rVV10": {"on_each_member's_sign": {"agree": 4, "disagree": 0}, "on_each_pair's_order": {"agree": 5, "disagree": 0, "too_close_to_tell": 1}, "mean_difference": -0.275, "mean_absolute_difference_as_percent_of_the_mean_size": 1.6, "mean_absolute_difference_in_changes_between_members_as_percent_of_their_mean_size": 12.5}}}]}